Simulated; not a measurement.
{"formula": "Zr2Co3", "space_group": "Cmce", "property": "Bader charges", "method": {"name": "r²SCAN, with Bader's analysis of the density", "program": "our DFT code", "known_error": "In our tests on over 100 crystals, our DFT code's and VASP's mean charges of an element differed by 0.01 e in the median, and by about 0.3 e at most, in perchlorates, where our DFT code's match a calculation with all the electrons."}, "notes": ["Sites are numbered by element in the order of the structure's list, and are given only where an element's atoms differ by 0.05 e or more.", "A Bader charge is not an oxidation state: in a salt it's usually smaller, and in an alloy it also counts how the atoms share the space.", "Our own script averages the atoms' charges, and gives any maximum of the density on a bond between two like atoms of a non-metal or metalloid to those atoms.", "Electrons between the atoms, as in an electride, count as an atom's unless the density has a maximum there.", "The remaining notes are on the crystal's structure and ground state.", "r²SCAN puts the magnetic metals Cr, Fe and Co too low in energy beside many of their compounds, so one that has been made can seem unstable, most of all where that element is among its competing phases.", "r²SCAN can give a metal moments that are too large, or that the real one lacks, and can choose the wrong order."], "structure": {"cell": {"a": 5.095, "b": 8.868, "c": 6.786}, "sites": [["Zr", "8f", 0, 0.1618, 0.4041], ["Co", "4a", 0, 0, 0], ["Co", "8e", 0.25, 0.3936, 0.25]], "relaxed_in": "r²SCAN", "starting_structure": "a calculated one from the Alexandria database"}, "values": {"mean_charges_e": {"Zr": 1.42, "Co": -0.95}, "charges_of_unlike_sites_e": {"Co1": -0.56, "Co2": -1.14}, "mean_basin_volumes_Å3": {"Zr": 14.6, "Co": 15.9}}, "ground_state": {"method": "r²SCAN", "program": "our DFT code", "energy_above_hull_meV_per_atom": 84, "magnetic_order": "antiferromagnetic"}, "run_times": {"this_property": ["Our DFT code, r²SCAN single point with Bader charges (20 atoms, 280 k-points, spin-polarised): 1.9 min on 16 vCPUs (AMD EPYC)."]}}